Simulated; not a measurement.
{"reaction": "AlMe2Cl(py) → AlMe2Cl + pyridine", "what": "Loss of py from chlorodimethyl(pyridine)aluminium as a neutral molecule, in the gas", "ligands": {"Me": "methyl", "py": "pyridine"}, "about": "Each species is calculated as one uncharged molecule in vacuum, in its lowest form found, whatever its form in a real solid, liquid or vapour. Molecules are chosen to fill series, and some have never been made.", "series": ["Loss of L from AlMe2ClL as a neutral molecule, in the gas"], "method": {"program": "The DFT code, in Gaussian basis sets, with all electrons and scalar relativity (X2C).", "structures": "Shapes, conformers and spins were searched with the learned potential OrbMol-v2. The lowest few of each spin were then relaxed in PBE0-D3(BJ), which also gave the harmonic vibrations. That used x2c-TZVPPall on C and H, and the energies' basis on other atoms.", "energies": "Single points on those structures, each with a search for lower electronic states, in x2c-TZVPPall (quadruple zeta from K on) with added diffuse functions, and with no counterpoise correction. Open shells are unrestricted, and so is a singlet where that lowers it. Each species has the spin that is lowest in ωB97M-V, which is the main method. ωB97M(2) is a double hybrid.", "CCSD(T)": "On restricted Hartree–Fock orbitals, in x2c-TZVPPall, plus MP2's change on going to x2c-QZVPPall with added diffuse functions. Hf to Hg instead have cc-pwCVTZ-PP and cc-pwCVQZ-PP, with core potentials. The valence is correlated, with any shells just under it, and the rest is frozen. It isn't extrapolated to a complete basis.", "thermal_terms": "An ideal gas at 1 bar, of rigid rotors with PBE0-D3(BJ)'s unscaled harmonic vibrations. The entropy of modes under about 100 cm⁻¹ is damped by Grimme's formula. Only one conformer counts, so entropies and free energies of floppy molecules are rough. All the methods share these terms, and the spin–orbit shift.", "charges_and_bond_orders": "Intrinsic charges and spin populations come from the DFT code's own form of intrinsic atomic orbitals, and bond orders are Wiberg–Mayer indices in similar orbitals.", "spin_orbit_coupling": "Only degenerate radicals' first-order lowering is counted, from their PBE0 orbitals, or for a free atom from the DFT code's built-in PBE atom."}, "check_against_measurements": "On 25 measured binding enthalpies of neutral ligands (mostly CO on transition metals, and amines and ethers on group 13), ωB97M-V is off by a mean of 13 kJ/mol (12%), and misses the marks that were set beforehand. Its changes between like molecules are 52% off, and 23 of the 27 clear ones have the right sign. The other methods' mean errors are PBE0-D3(BJ) 14% (a miss), r²SCAN-D4 17% (a miss), ωB97M(2) 27% (a miss), CCSD(T) 9.9% on 18. CCSD(T)'s leaves out 2 cases with a free Cu atom or opposed spins, withheld by a rule made after this check showed that such values can be far off.", "check_of_the_search": "Of 139 random reactions that were searched again, with 2.5 times the effort and other random starts, 0 of 263 species and 2 of 32 saddles came out over 4 kJ/mol lower. The largest fall in a barrier was 41 kJ/mol (13%). The reaction enthalpies moved by a mean of 0.1 kJ/mol (0.04%). That leaves out 1 whose repeat hadn't ended.", "products_less_reactants": {"enthalpy_at_298_K_kJ_per_mol": {"ωB97M-V": 124.8, "PBE0-D3(BJ)": 126.9, "r²SCAN-D4": 128.3, "ωB97M(2)": 126.2, "CCSD(T)": 127.6}, "agreement": "The 5 values agree on its sign. They span 3 kJ/mol, or 3% of ωB97M-V's.", "its_parts_kJ_per_mol": {"ωB97M-V electronic energy": 132.0, "spin–orbit shift": 0.0, "PBE0-D3(BJ) zero-point energy": -7.3, "heating to 298 K": 0.2}, "PBE0-D3(BJ)_entropy_at_298_K_J_per_mol_K": 170, "ωB97M-V_Gibbs_energy_at_1_bar_kJ_per_mol": {"298 K": 74, "500 K": 39, "700 K": 5}, "D3(BJ)_dispersion's_part_of_PBE0's_value_kJ_per_mol": 16.7}, "the_broken_bond_in_PBE0-D3(BJ)": {"ligand": "py", "distances_Å": {"Al–N": 2.036}, "bond_order": 0.42, "relaxed_force_constant_N_per_m": 119, "ligand's_intrinsic_charge_e": 0.25, "ligand's_Bader_charge_e": 0.01, "electronic_energy_to_part_the_unrelaxed_fragments_kJ_per_mol": 163, "their_relaxation_afterwards_kJ_per_mol": {"the rest": -28, "the ligand": -2}}, "ceilings_on_the_rate": {"method": "A rough ceiling, as no path was searched: the equilibrium constant, times the rate at which the two products would rejoin if every collision of hard spheres 5 Å across did so, and at most kT/h. A barrier to rejoining, a change of spin or the need to line up makes the real rate lower, perhaps by powers of ten. It's the forward rate alone, in the high-pressure limit, so a small molecule at a reactor's pressure can be far slower, and a surface far faster. The rates aren't checked against measurements, and an error of 10 kJ/mol changes one 8-fold at 300 °C. The methods share their entropies, whose error can be tenfold too, and isn't in the spread.", "200 °C": {"log10_of_the_rate_per_s": {"ωB97M-V": 5.0, "PBE0-D3(BJ)": 4.7, "r²SCAN-D4": 4.6, "ωB97M(2)": 4.8, "CCSD(T)": 4.6}, "spread_across_methods_in_powers_of_ten": 0.4, "in_ωB97M-V": {"set_by": "the products' parting", "ΔH_kJ_per_mol": 122, "log10_of_the_prefactor_of_exp(−ΔH/RT)_per_s": 18.5}}, "300 °C": {"log10_of_the_rate_per_s": {"ωB97M-V": 7.3, "PBE0-D3(BJ)": 7.1, "r²SCAN-D4": 7.0, "ωB97M(2)": 7.2, "CCSD(T)": 7.1}, "spread_across_methods_in_powers_of_ten": 0.3, "in_ωB97M-V": {"set_by": "the products' parting", "ΔH_kJ_per_mol": 121, "log10_of_the_prefactor_of_exp(−ΔH/RT)_per_s": 18.3}}, "400 °C": {"log10_of_the_rate_per_s": {"ωB97M-V": 9.0, "PBE0-D3(BJ)": 8.8, "r²SCAN-D4": 8.7, "ωB97M(2)": 8.8, "CCSD(T)": 8.7}, "spread_across_methods_in_powers_of_ten": 0.3, "in_ωB97M-V": {"set_by": "the products' parting", "ΔH_kJ_per_mol": 119, "log10_of_the_prefactor_of_exp(−ΔH/RT)_per_s": 18.2}}}, "species": [{"species": "AlMe2Cl(py)", "name": "chlorodimethyl(pyridine)aluminium", "formula": "C7H11AlClN", "spin": "singlet", "starts_relaxed": {"by the learned potential": 40, "by DFT, until clearly higher": 2}, "in_PBE0-D3(BJ)": {"bonds_to_the_centre": [{"ligand": "Me", "count": 2, "distances_Å": {"Al–C": 1.963}, "bond_order": 0.78, "relaxed_force_constant_N_per_m": 222, "ligand's_intrinsic_charge_e": -0.42}, {"ligand": "Cl", "count": 1, "distances_Å": {"Al–Cl": 2.168}, "bond_order": 0.8, "relaxed_force_constant_N_per_m": 185, "ligand's_intrinsic_charge_e": -0.46}, {"ligand": "py", "count": 1, "distances_Å": {"Al–N": 2.036}, "bond_order": 0.42, "relaxed_force_constant_N_per_m": 119, "ligand's_intrinsic_charge_e": 0.25}], "angles_degrees": {"C–Al–C": [120], "C–Al–Cl": [114], "C–Al–N": [102, 103], "Cl–Al–N": [100]}, "centre's_charge_e": {"intrinsic": 1.04, "Bader": 2.37}, "dipole_moment_D": 7.68, "highest_filled_level_eV": -6.88, "orbital_gap_eV": 4.66, "zero_point_energy_kJ_per_mol": 431.5, "entropy_at_298_K_J_per_mol_K": 461, "strongest_harmonic_infrared_bands_[cm⁻¹,km/mol]": [[425, 49], [692, 242], [722, 185], [1217, 67], [3100, 43]], "atoms_Å": "Al 0.000 0.000 0.000; C -0.378 0.626 1.821; H -0.143 -0.122 2.586; H 0.220 1.512 2.057; H -1.427 0.908 1.947; C 1.739 -0.798 -0.436; H 2.529 -0.042 -0.407; H 1.750 -1.232 -1.440; H 2.033 -1.585 0.267; Cl -0.773 1.305 -1.549; C -2.250 -1.630 -1.104; C -3.094 -2.720 -1.206; C -2.921 -3.786 -0.340; C -1.905 -3.727 0.601; C -1.104 -2.605 0.640; N -1.273 -1.577 -0.196; H -2.333 -0.764 -1.749; H -3.874 -2.723 -1.956; H -3.567 -4.652 -0.397; H -1.732 -4.536 1.298; H -0.297 -2.508 1.356"}}, {"species": "AlMe2Cl", "name": "chlorodimethylaluminium (DMAC)", "formula": "C2H6AlCl", "spin": "singlet", "starts_relaxed": {"by the learned potential": 16, "by DFT, until clearly higher": 1}, "in_PBE0-D3(BJ)": {"bonds_to_the_centre": [{"ligand": "Me", "count": 2, "distances_Å": {"Al–C": 1.941}, "bond_order": 0.83, "relaxed_force_constant_N_per_m": 238, "ligand's_intrinsic_charge_e": -0.37}, {"ligand": "Cl", "count": 1, "distances_Å": {"Al–Cl": 2.114}, "bond_order": 0.94, "relaxed_force_constant_N_per_m": 235, "ligand's_intrinsic_charge_e": -0.39}], "angles_degrees": {"C–Al–C": [128], "C–Al–Cl": [116]}, "centre's_charge_e": {"intrinsic": 1.14, "Bader": 2.31}, "dipole_moment_D": 2.12, "highest_filled_level_eV": -7.92, "orbital_gap_eV": 7.22, "zero_point_energy_kJ_per_mol": 189.9, "entropy_at_298_K_J_per_mol_K": 350, "strongest_harmonic_infrared_bands_[cm⁻¹,km/mol]": [[454, 36], [693, 64], [722, 99], [748, 165], [1220, 48]], "atoms_Å": "Al 0.000 0.000 0.000; C -1.931 0.052 -0.186; H -2.400 -0.671 0.487; H -2.225 -0.234 -1.200; H -2.353 1.036 0.026; C 1.180 1.457 0.505; H 0.649 2.398 0.658; H 1.944 1.617 -0.261; H 1.714 1.215 1.428; Cl 0.928 -1.859 -0.391"}}, {"species": "pyridine", "name": "pyridine", "formula": "C5H5N", "smiles": "c1ccncc1", "spin": "singlet"}], "run_times": ["search over shapes, conformers and spins, with the learned potential OrbMol-v2, 3 runs (10 to 21 atoms): 12 to 209 s each on 4 vCPUs (AMD EPYC).", "PBE0-D3(BJ) relaxations and vibrations, in the DFT code (21 atoms): 322 s on 8 vCPUs (AMD EPYC).", "single points in four functionals, with PBE0's charges and bond orders, in the DFT code (21 atoms): 143 s on 8 vCPUs (AMD EPYC).", "PBE0-D3(BJ) relaxations and vibrations, in the DFT code, 2 runs (10 to 11 atoms): 23 to 24 s each on 4 vCPUs (AMD EPYC).", "single points in four functionals, with PBE0's charges and bond orders, in the DFT code, 2 runs (10 to 11 atoms): 35 to 44 s each on 4 vCPUs (AMD EPYC).", "CCSD(T) in a triple-zeta basis, and MP2 in a quadruple-zeta one, in the DFT code (21 atoms): 372 s on 32 vCPUs (AMD EPYC).", "CCSD(T) in a triple-zeta basis, and MP2 in a quadruple-zeta one, in the DFT code (10 atoms): 15 s on 8 vCPUs (AMD EPYC).", "CCSD(T) in a triple-zeta basis, and MP2 in a quadruple-zeta one, in the DFT code (11 atoms): 17 s on 16 vCPUs (AMD EPYC).", "PBE0-D3(BJ) single points of the two unrelaxed fragments, in the DFT code (10 atoms): 7 s on 8 vCPUs (AMD EPYC)."]}